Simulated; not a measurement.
{"material": "amorphous Al₀.₆Zn₀.₄O₁.₃ on 4H-SiC", "family": "amorphous insulators on GaN and silicon carbide", "design": {"channel": "4H-SiC", "host": "Al", "guest": "Zn", "share": 0.4, "nitrogen": 0}, "what": "band alignment of amorphous Al₀.₆Zn₀.₄O₁.₃ on 4H-SiC(0001)", "method": "The line-up is the mean of 10 stacks in r²SCAN, and the insulator's edges are the median of 6 vibrating cells in dielectric-dependent PBE0. All were quenched with the learned potential PET-MAD. The channel's edges are HSE06's, with spin–orbit coupling. The code is our DFT code, but for the channel's lattice and spin–orbit shift and the permittivity, which are VASP's. The interfaces are abrupt, with no interlayer. A stack has a gap if r²SCAN gives it over 0.3 eV at its one k-point. The others are averaged in, and the barriers are unsound if they are the majority. The optical permittivity is from r²SCAN in VASP.", "check_against_measurements": {"summary": "Barriers for holes were compared with 18 photoemission values from three groups, mostly of simple oxides on GaN. A change of insulator within one group's values was 0.63 eV off, against 1.03 eV for predicting no change, but among the metal oxides alone it was hardly better than predicting no change. Barriers for electrons failed the same check (1.6 eV off, no better than no change), and oxynitrides, the interface's own dipole and the other properties are unchecked.", "properties": {"barrier for holes": {"bar": "missed, with an error in a change of 0.63 eV, where 0.5 was allowed and predicting no change gives 1.03", "least_change_taken_as_resolved": "0.65 eV"}}, "failed": {"barrier for electrons": "an error in a change of 1.63 eV, against a bar of 0.50 and 1.60 for predicting no change"}}, "known_limit": "Against 12 measured cases on GaN and SiC, ten of this method's conduction edges were within about 0.8 eV, as often high as low. MgO's was about 3 eV too low, and that of an oxide of Al and Ti 1.5 eV too high. So a change in the barrier for electrons between insulators was no better than predicting none.", "caveats": ["By our own rule, a cell is partly crystallised if its cations' strongest Bragg peak is over half a perfect crystal's. Glassy ones have 0.15 to 0.4 of it, and some lie between.", "The hybrid's gaps of these glasses can miss those of real films by about 2 eV either way. Silica's is 9.9 eV against a measured 8.9 (Afanas'ev and Stesmans, 2000), and MgO's barriers on GaN are 2.3 eV for holes and 0.1 for electrons, against a measured 1.2 and 2.8 (Supardan and colleagues, 2019)."], "against_photoemission": "This very pair wasn't compared. In the check's Al₂O₃ on 4H-SiC, the insulator's conduction edge over the channel's valence edge is 0.82 eV below one group's measured value, and the barrier for holes is 0.71 eV above one group's measured value. This design may miss by another amount.", "percent_of_stacks_with_a_gap": 100.0, "channel_gap_ev": 3.137, "values": {"electron_barrier_ev": -0.079, "hole_barrier_ev": 2.607, "insulator_gap_ev": 5.665, "density_g_cm3": 3.602, "optical_permittivity": 2.885}, "standard_errors_of_sampling": {"electron_barrier_ev": 0.116, "hole_barrier_ev": 0.119, "insulator_gap_ev": 0.046, "density_g_cm3": 0.028, "optical_permittivity": 0.02}, "partly_crystallised_but_counted_with_the_rest": {"stacks": "0 of 10", "cells_of_the_glass": "0 of 6"}, "definitions": "The barrier for holes is the channel's valence edge less the insulator's, and that for electrons is the insulator's conduction edge less the channel's. By our own rule, the glass's valence edge passes over one filled level for every 20 anions, which in oxides usually puts it 0.2 to 0.7 eV under the highest, and with nitrogen can put it further. Its conduction edge passes over up to as many empty levels that are spread over fewer than ten atoms.", "run_times": ["r²SCAN and HSE06 on the channel's crystal in our DFT code (8 atoms): 8 s on 16 vCPUs (Intel Xeon).", "melt, quench and vibrations of the glass with PET-MAD, 6 runs (131 atoms): 1,614 to 3,721 s each on 4 vCPUs (AMD EPYC, Intel Xeon).", "r²SCAN relaxation of the glass in our DFT code, 6 runs (131 atoms): 210 to 598 s each on 16 vCPUs (AMD EPYC, Intel Xeon).", "levels of the glass in our DFT code, once with HSE06 and twice with dielectric-dependent PBE0, 6 runs (131 atoms): 362 to 764 s each on 16 vCPUs (AMD EPYC, Intel Xeon).", "melt and quench of the insulator on the channel with PET-MAD, 10 runs (302 atoms): 1,269 to 4,414 s each on 16 vCPUs (AMD EPYC).", "r²SCAN relaxation of the stack in our DFT code, 10 runs (398 atoms): 217 to 685 s each on 16 vCPUs (Intel Xeon)."]}